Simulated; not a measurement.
{"material": "amorphous SiO₂/largely crystalline HfO₂ with an oxide layer of 75% Ga and 25% Eu", "family": "dipole layers between amorphous silica and largely crystalline hafnia", "design": {"dopant": "Eu", "codopant": "Ga", "share": 75}, "added_cations_1e14_per_cm2": {"Eu": 1.81, "Ga": 5.44}, "method": "Learned potentials made this structure. NEP89 quenched the two films, and PET-MAD relaxed them, and then, with every mass set to 25 u, melted the middle of the stack at 5000 K, held it at 3200 K for 4.5 ps, cooled it to 1400 K in 9 ps and then to 100 K, and relaxed it. r²SCAN in VASP at 420 eV (PAW, Γ point, dipole correction) then relaxed it for up to 12 steps, towards 0.12 eV/Å. Atoms tagged 0 stayed where the potentials put them, and those tagged 2 moved as one body. A threshold shift is the vacuum step of a blank, which is the same stack with a layer of HfO₂, less this stack's. The learned potential is poor for open 4f shells, so it melted Y in place of Eu, and only the DFT relaxation tells the two apart. There Eu is trivalent, with its 4f electrons held in the core, so their levels are left out of the gap. Our DFT code has no PAW file of Eu, Gd or Yb with 4f in the core, so VASP calculated these cells. The undoped ones are our DFT code's.", "check_against_measurements": "This method missed its check: for six elements, differences between mean shifts were 0.32 V off, where 0.25 was allowed and predicting no change gives 0.44. That supports a large change's direction, and not its size. The other quantities are unchecked. No measured shift was compared for Eu. No measured shift was compared for Ga.", "limits": "There is no silicon channel, gate metal or fixed charge, and the layer was put at the interface by hand. The potentials have no explicit long-range electrostatics. PET-MAD's energies favour large dipoles more than r²SCAN's do, so it probably exaggerates differences between layers. The slab's free faces can set its gap. The melt's height is fixed by an assumed volume for each oxide, which the added thickness mostly repeats.", "note": "This is one small glass. Its step scatters from glass to glass by 0.6 to 1.2 V, depending on the layer, so only the mean of many is a prediction. A state's shares are of its weight inside VASP's PAW spheres, and another division would give other shares.", "zero_of_the_shifts": "The blank only adds HfO₂ to HfO₂, which should shift nothing, yet its vacuum step lies 0.26 ± 0.05 V from that of the stack with no layer, for an unknown cause. So the zero of these shifts is unsure by about that much, and those from the blank were mostly more negative than the measured ones. This layer's mean shift is negative from the blank and positive from the stack with no layer, so the calculation doesn't show which way it moves a threshold.", "threshold_shift_of_all_cells_V": {"mean": -0.096, "standard_error": 0.076, "cells": 128, "mean_from_the_stack_with_no_layer": 0.169}, "r2SCAN": {"vacuum_step_hafnia_less_silica_eV": -0.345, "slab_gap_eV": 3.75, "highest_filled_state_shares": {"O": 0.93, "Si": 0.0, "Hf": 0.07, "Ga": 0.0, "Eu": 0.0}, "lowest_empty_state_shares": {"O": 0.33, "Si": 0.01, "Hf": 0.3, "Ga": 0.31, "Eu": 0.05}, "threshold_shift_V": -0.539, "largest_force_left_eV_per_angstrom": 0.099, "dopants": {"Eu": {"effective_coordination_number": 4.74, "oxygen_bond_angstrom": 2.278, "share_of_its_oxygens_on_Si": 0.6, "share_of_its_oxygens_on_Hf": 0.3}, "Ga": {"effective_coordination_number": 4.2, "oxygen_bond_angstrom": 1.881, "share_of_its_oxygens_on_Si": 0.38, "share_of_its_oxygens_on_Hf": 0.57}}, "Si_O_Si_bridges": 42, "oxygens_on_one_Si": 12, "O_O_bonds": 0}, "structure_from_the_learned_potentials": {"cell_angstrom": [10.5, 10.5, 29.0], "elements": "O Si O O O O Si O O O Si O O Si O O Si Si Si O O Si O O O Si Si O Si O O O Si O O Si Si O O Si O Si O Si O O O O Si Si O O Si O O Si O O Si O O O O O O O Si O O O Si O O O Hf O O O O O Hf O O Hf O O Hf O O O Hf O O O Hf O O O Hf O Hf O O O O O O O O O O O Hf O O Hf Hf Hf O O Hf O O Hf Hf Hf Hf Hf Hf Hf O O O Hf Hf Hf O O O O O O Hf O Ga Eu Eu O Ga O Ga O O O O O Ga O O Ga Ga O O O", "tags": "01001000101100110111010010110011010010011000100000010010000101110110111111221222111211221221211221211122211212222211212222212122211111112111121211111111111111111111", "positions_angstrom": [[7.891, 5.193, 6.487], [9.271, 2.017, 10.747], [6.822, 0.282, 8.217], [1.609, 0.13, 8.168], [2.071, 1.558, 10.372], [0.536, 1.276, 6.046], [8.693, 3.921, 7.151], [8.406, 7.182, 8.188], [3.136, 10.428, 13.442], [0.491, 7.145, 8.081], [8.788, 4.756, 10.239], [7.846, 1.794, 10.018], [2.058, 3.404, 5.537], [9.74, 7.282, 9.127], [9.671, 6.086, 10.211], [7.097, 8.966, 10.091], [4.563, 2.6, 8.426], [3.437, 1.565, 13.776], [8.887, 1.33, 13.75], [7.285, 4.983, 10.767], [5.439, 8.671, 7.92], [10.051, 8.585, 11.832], [3.94, 5.146, 5.398], [1.858, 6.798, 5.808], [1.047, 6.992, 15.366], [4.308, 0.776, 6.097], [6.029, 5.921, 11.151], [10.262, 7.215, 12.666], [6.03, 9.64, 9.071], [7.02, 7.79, 6.014], [5.89, 9.627, 12.544], [3.746, 2.266, 12.34], [7.302, 1.797, 8.483], [10.045, 8.511, 10.168], [4.41, 7.724, 5.653], [0.564, 7.515, 6.484], [7.044, 8.758, 11.71], [9.622, 7.086, 5.856], [4.414, 2.258, 5.348], [3.003, 2.768, 11.005], [0.798, 9.569, 12.303], [1.221, 1.483, 8.97], [6.127, 2.892, 8.524], [3.434, 6.524, 6.134], [6.819, 1.533, 16.487], [3.928, 3.719, 7.471], [5.436, 10.142, 5.74], [4.317, 1.161, 7.689], [8.194, 6.815, 6.608], [3.628, 3.622, 5.882], [8.135, 2.38, 7.199], [8.754, 2.771, 14.473], [0.884, 2.815, 6.466], [3.536, 6.479, 7.744], [10.222, 1.445, 9.556], [1.424, 10.497, 6.546], [8.848, 4.271, 8.712], [2.868, 0.084, 5.809], [5.616, 8.594, 6.304], [9.366, 1.318, 12.196], [0.703, 9.109, 6.227], [6.592, 7.222, 11.935], [2.32, 4.206, 11.138], [4.792, 10.025, 10.002], [10.112, 3.799, 6.378], [4.161, 2.832, 9.917], [4.133, 7.161, 9.036], [1.507, 2.741, 7.983], [5.375, 6.429, 9.697], [8.536, 9.07, 12.236], [6.071, 10.395, 14.028], [3.086, 7.903, 9.882], [5.88, 9.332, 15.176], [10.01, 0.52, 14.639], [10.155, 0.59, 22.122], [8.407, 9.973, 21.835], [1.964, 5.102, 13.702], [6.655, 9.651, 23.647], [8.406, 7.25, 21.643], [8.402, 2.0, 21.636], [10.139, 7.422, 16.796], [9.091, 8.906, 16.183], [1.732, 3.599, 18.7], [4.904, 8.504, 23.224], [4.677, 2.878, 18.335], [8.152, 3.752, 18.468], [1.404, 8.506, 23.228], [1.403, 4.727, 21.838], [5.094, 1.192, 14.299], [4.904, 9.974, 21.833], [8.404, 3.251, 23.222], [6.722, 7.34, 17.086], [8.405, 4.725, 21.836], [10.456, 6.037, 19.98], [2.563, 9.682, 17.492], [3.155, 1.958, 23.591], [3.159, 7.21, 23.6], [1.333, 0.822, 17.808], [6.654, 5.839, 22.127], [3.099, 0.781, 19.919], [6.903, 5.628, 17.946], [5.164, 9.22, 18.591], [4.902, 4.726, 21.836], [6.651, 7.211, 23.595], [6.653, 1.959, 23.59], [3.157, 5.902, 19.992], [1.296, 6.27, 17.866], [4.9, 7.251, 21.64], [0.564, 8.85, 17.844], [4.902, 2.0, 21.636], [10.151, 1.957, 23.594], [1.404, 9.975, 21.835], [3.154, 0.59, 22.121], [1.401, 7.253, 21.645], [8.946, 6.044, 17.612], [8.537, 1.931, 19.512], [8.406, 8.503, 23.226], [5.117, 2.398, 16.281], [3.153, 9.652, 23.648], [1.401, 2.002, 21.638], [4.903, 3.251, 23.222], [10.156, 9.65, 23.651], [10.152, 7.208, 23.604], [3.471, 4.502, 18.426], [10.154, 5.841, 22.13], [1.234, 1.806, 19.551], [1.402, 3.253, 23.224], [6.656, 0.588, 22.12], [3.153, 5.841, 22.128], [8.238, 2.969, 16.42], [10.145, 3.149, 19.858], [1.52, 9.896, 15.697], [6.741, 0.96, 19.864], [10.265, 4.626, 18.51], [4.73, 7.386, 19.545], [4.897, 0.824, 19.077], [6.653, 4.399, 23.649], [6.453, 6.17, 19.86], [6.46, 4.111, 16.458], [10.091, 0.665, 19.996], [10.246, 3.813, 16.589], [10.153, 4.398, 23.652], [10.213, 10.452, 16.656], [3.152, 4.399, 23.651], [1.286, 6.834, 13.508], [3.356, 9.327, 11.519], [1.484, 3.603, 15.146], [2.81, 7.282, 12.536], [2.565, 6.585, 16.432], [7.532, 0.518, 13.904], [1.502, 7.065, 19.676], [3.523, 2.692, 15.058], [2.792, 8.344, 19.191], [9.502, 3.586, 11.085], [3.592, 8.109, 16.492], [1.688, 1.812, 13.87], [1.245, 10.492, 13.896], [4.135, 0.633, 17.188], [9.106, 1.408, 17.568], [3.138, 5.428, 12.237], [5.476, 8.554, 16.706], [3.007, 4.798, 16.485], [4.922, 5.193, 12.025], [4.739, 6.037, 18.028]]}, "structure_after_r2SCAN": {"cell_angstrom": [10.5, 10.5, 29.0], "elements": "O Si O O O O Si O O O Si O O Si O O Si Si Si O O Si O O O Si Si O Si O O O Si O O Si Si O O Si O Si O Si O O O O Si Si O O Si O O Si O O Si O O O O O O O Si O O O Si O O O Hf O O O O O Hf O O Hf O O Hf O O O Hf O O O Hf O O O Hf O Hf O O O O O O O O O O O Hf O O Hf Hf Hf O O Hf O O Hf Hf Hf Hf Hf Hf Hf O O O Hf Hf Hf O O O O O O Hf O Ga Eu Eu O Ga O Ga O O O O O Ga O O Ga Ga O O O", "tags": "01001000101100110111010010110011010010011000100000010010000101110110111111221222111211221221211221211122211212222211212222212122211111112111121211111111111111111111", "positions_angstrom": [[7.891, 5.193, 6.487], [9.284, 1.992, 10.73], [6.822, 0.282, 8.217], [1.609, 0.13, 8.168], [2.057, 1.559, 10.376], [0.536, 1.276, 6.046], [8.693, 3.921, 7.151], [8.406, 7.182, 8.188], [3.128, 10.387, 13.484], [0.491, 7.145, 8.081], [8.835, 4.734, 10.246], [7.85, 1.807, 10.013], [2.058, 3.404, 5.537], [9.74, 7.282, 9.127], [9.694, 6.08, 10.204], [7.071, 8.931, 10.08], [4.563, 2.6, 8.426], [3.386, 1.524, 13.752], [8.879, 1.272, 13.708], [7.344, 4.934, 10.814], [5.439, 8.671, 7.92], [10.03, 8.578, 11.806], [3.94, 5.146, 5.398], [1.858, 6.798, 5.808], [0.968, 6.908, 15.32], [4.308, 0.776, 6.097], [6.071, 5.87, 11.123], [10.242, 7.199, 12.616], [6.03, 9.64, 9.071], [7.02, 7.79, 6.014], [5.865, 9.606, 12.496], [3.719, 2.271, 12.34], [7.302, 1.797, 8.483], [10.022, 8.525, 10.143], [4.41, 7.724, 5.653], [0.564, 7.515, 6.484], [7.024, 8.726, 11.698], [9.622, 7.086, 5.856], [4.414, 2.258, 5.348], [2.992, 2.779, 11.0], [0.774, 9.56, 12.252], [1.221, 1.483, 8.97], [6.127, 2.892, 8.524], [3.434, 6.524, 6.134], [6.789, 1.42, 16.398], [3.928, 3.719, 7.471], [5.436, 10.142, 5.74], [4.317, 1.161, 7.689], [8.194, 6.815, 6.608], [3.628, 3.622, 5.882], [8.135, 2.38, 7.199], [8.772, 2.714, 14.425], [0.884, 2.815, 6.466], [3.536, 6.479, 7.744], [10.214, 1.417, 9.523], [1.424, 10.497, 6.546], [8.848, 4.271, 8.712], [2.868, 0.084, 5.809], [5.616, 8.594, 6.304], [9.372, 1.271, 12.16], [0.703, 9.109, 6.227], [6.596, 7.187, 11.906], [2.332, 4.231, 11.066], [4.784, 10.082, 9.958], [10.112, 3.799, 6.378], [4.158, 2.794, 9.917], [4.224, 7.083, 9.026], [1.507, 2.741, 7.983], [5.49, 6.334, 9.618], [8.516, 9.047, 12.212], [6.045, 10.375, 13.982], [3.216, 7.779, 9.953], [5.836, 9.294, 15.109], [9.974, 0.438, 14.604], [10.121, 0.437, 21.99], [8.374, 9.82, 21.703], [1.96, 5.083, 13.623], [6.622, 9.498, 23.514], [8.372, 7.097, 21.511], [8.369, 1.847, 21.503], [10.08, 7.332, 16.767], [9.043, 8.815, 16.16], [1.684, 3.502, 18.607], [4.87, 8.351, 23.092], [4.615, 2.741, 18.263], [8.091, 3.631, 18.384], [1.37, 8.353, 23.095], [1.37, 4.574, 21.705], [5.085, 1.189, 14.23], [4.87, 9.821, 21.7], [8.37, 3.098, 23.089], [6.663, 7.228, 16.968], [8.371, 4.572, 21.703], [10.406, 5.913, 19.885], [2.529, 9.591, 17.441], [3.122, 1.806, 23.459], [3.125, 7.057, 23.468], [1.304, 0.741, 17.702], [6.621, 5.686, 21.994], [3.041, 0.63, 19.802], [6.856, 5.528, 17.838], [5.155, 9.095, 18.538], [4.868, 4.573, 21.704], [6.617, 7.058, 23.462], [6.62, 1.806, 23.457], [3.119, 5.763, 19.877], [1.222, 6.178, 17.781], [4.867, 7.098, 21.508], [0.54, 8.766, 17.78], [4.868, 1.847, 21.503], [10.117, 1.804, 23.462], [1.37, 9.822, 21.702], [3.12, 0.437, 21.988], [1.367, 7.1, 21.513], [8.883, 5.949, 17.558], [8.498, 1.802, 19.406], [8.372, 8.35, 23.094], [5.083, 2.269, 16.226], [3.119, 9.499, 23.515], [1.367, 1.849, 21.505], [4.869, 3.098, 23.089], [10.122, 9.497, 23.518], [10.118, 7.055, 23.471], [3.43, 4.379, 18.323], [10.12, 5.688, 21.997], [1.191, 1.709, 19.439], [1.369, 3.1, 23.091], [6.622, 0.435, 21.987], [3.119, 5.688, 21.996], [8.183, 2.874, 16.361], [10.097, 3.014, 19.752], [1.481, 9.797, 15.643], [6.716, 0.815, 19.761], [10.201, 4.514, 18.447], [4.699, 7.255, 19.433], [4.862, 0.718, 19.026], [6.62, 4.246, 23.517], [6.413, 6.04, 19.744], [6.4, 3.982, 16.387], [10.061, 0.548, 19.872], [10.153, 3.748, 16.544], [10.12, 4.245, 23.519], [10.184, 10.346, 16.61], [3.118, 4.246, 23.519], [1.264, 6.815, 13.475], [3.311, 9.38, 11.471], [1.357, 3.546, 15.053], [2.796, 7.302, 12.534], [2.515, 6.502, 16.371], [7.504, 0.495, 13.827], [1.464, 6.953, 19.569], [3.413, 2.532, 15.102], [2.777, 8.214, 19.09], [9.57, 3.555, 11.061], [3.541, 8.033, 16.431], [1.629, 1.768, 13.727], [1.22, 10.438, 13.873], [4.131, 0.487, 17.136], [9.07, 1.316, 17.466], [3.142, 5.461, 12.184], [5.44, 8.491, 16.639], [2.95, 4.712, 16.408], [4.922, 5.171, 11.963], [4.7, 5.902, 17.935]]}, "run_times": ["melt and quench of 2 cells with the learned potential PET-MAD, 64 runs (164 atoms): 3,142 to 5,667 s each on 4 vCPUs (AMD EPYC).", "r²SCAN relaxation in VASP, 128 runs (164 atoms): 1,102 to 7,473 s each on 16 vCPUs (AMD EPYC, Intel Xeon).", "HSE06 single point in VASP, 4 runs (164 atoms): 1,458 to 1,995 s each on 16 vCPUs (AMD EPYC, Intel Xeon)."]}